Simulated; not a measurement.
{"formula": "Zn(NH3)CO3", "space_group": "Pna2_1", "property": "doping limits", "method": {"name": "r²SCAN+rVV10 supercells of the charged native defects, at one k-point, corrected for their size, and set against HSE06's band edges", "program": "VASP 6.6.1, with our DFT code for the band edges and the permittivity, and pydefect 0.10.1 for the correction", "known_error": "Where two crystals' limits differed by 0.75 eV or more, the one with the lower value had reached the higher measured carrier density in 26 of 26 p-type pairs, mostly against three oxides, and 36 of 47 n-type ones, and in wide gaps the limits can be too hopeful by 0.7 eV or more."}, "notes": ["A limit is the Fermi level at which the first of these native defects costs nothing, and says nothing of whether a dopant dissolves or is shallow.", "The remaining notes are on the crystal's structure and ground state.", "The gap in r²SCAN+rVV10 is typically 20 to 30% too narrow, by our tests."], "caution": "Some of these results are doubtful; see the notes after them.", "structure": {"cell": {"a": 9.197, "b": 7.544, "c": 5.256}, "sites": [["Zn", "4a", 0.1426, 0.1825, 0], ["C", "4a", 0.122, 0.8616, 0.2578], ["O", "4a", 0.0148, 0.1065, 0.7241], ["O", "4a", 0.1606, 0.7188, 0.3731], ["O", "4a", 0.218, 0.9687, 0.1745], ["N", "4a", 0.0607, 0.3455, 0.2605], ["H", "4a", 0.0446, 0.6304, 0.7112], ["H", "4a", 0.0612, 0.2818, 0.4321], ["H", "4a", 0.11, 0.4654, 0.2861]], "relaxed_in": "r²SCAN+rVV10", "starting_structure": "a calculated one from the Materials Project"}, "values": {"host_band_gap_eV": 5.8, "p_type_limit_above_valence_band_eV": 1.73, "n_type_limit_below_conduction_band_eV": 1.57, "growth_for_these_limits": "the one that needs the least gas", "are_only_lower_bounds": true}, "ground_state": {"method": "r²SCAN+rVV10", "program": "our DFT code", "energy_above_hull_meV_per_atom": 3, "magnetic_order": "none"}, "notes_on_the_results": {"notes": ["The limits are from vacancies of Zn, C, O, N and H; the vacancy of a whole CO₃ ion; interstitial Zn, C, O, N and H; the antisites O on N, O on Zn, O on C, O on H, N on Zn, N on C, N on H, Zn on O, Zn on N, C on O, C on H, H on O, H on N, N on O, C on N, H on Zn and H on C. Net charges are in brackets, with any spin. With its electrons paired, each is taken at its usual charges, or, if it has none, at growing charges of both signs, up to one that is too great for it, and beyond 4 only as far as its ions' full charges lead. Unpaired electrons are tried where one of those states has a level for them. A listed state needn't be the defect's stable one anywhere in the gap, and at a high charge may include carriers that the host traps beside it. No molecular ion was calculated as an interstitial. The supercell has 72 atoms, and its images lie 9.2 Å apart. There, at one mean-value k-point, away from Γ, VASP relaxed 221 defect structures with PBEsol, and then, with r²SCAN+rVV10, each defect's best at each charge that it held. A relaxation stops, often at its first step in the second functional, once it is predicted to gain under 4 meV more in the first or 8 meV in the second, and that gain is counted. One that runs out of steps may have up to 50 meV left. The size correction (after Kumagai and Oba) uses a static permittivity of 4.5 to 5.2 by axis.", "Aligned by the mean electrostatic potential, HSE06's valence-band top lies 0.92 eV below r²SCAN+rVV10's, and its conduction-band bottom 0.55 eV above r²SCAN+rVV10's, whose gap is 4.33 eV with the supercell's settings. The chemical potentials are bounded by the crystal's competing phases, calculated in our DFT code with r²SCAN+rVV10 at 0 K, and by H₂, N₂ and O₂ at 1000 K and 1 bar, with free energies from CODATA and the NIST-JANAF tables. Any lower form of its own formula is ignored. These energies put the crystal 3 meV per atom above its competing phases of other formulas, which is within the functional's error, so it is taken as level with them, which narrows the chemical potentials' range or fixes them.", "p-type limit: 1.73 eV, counted from the valence-band top into the gap. With the Fermi level there, interstitial H (+) costs nothing. This is with chemical potentials, counted from the elements at 0 K, of −0.94 eV for Zn, 0.00 eV for C, −2.39 eV for O, −0.34 eV for N and −0.43 eV for H, in equilibrium with elemental C, solid ZnO from the Materials Project, solid ZnCO₃ from the Materials Project, solid NH₄CH₂O₂N from the Materials Project and solid (NH₄)₂CO₃·H₂O from OQMD. By these energies the crystal can't form from H₂, N₂ and O₂ at 1000 K and 1 bar (−0.71 eV for H, −1.03 eV for N and −1.10 eV for O), so the growth that needs the least of those gases is taken, whether or not it is the best. For p-type doping it is usually the worst. The limit depends on how stable solid (NH₄)₂CO₃·H₂O really is, for which only a predicted structure was used.", "In that growth, with the Fermi level at the valence-band top, the formation energies, in the order in which the donors would pin it, are −1.73 eV for interstitial H (+), −1.36 eV for H on O (+), −1.26 eV for O on N (+), −2.27 eV for the CO₃ vacancy (2+), −1.72 eV for the O vacancy (2+), 0.05 eV for the O vacancy (+, spin 1/2), 0.24 eV for the N vacancy (+), 0.66 eV for C on O (2+), 0.66 eV for the CO₃ vacancy (+, spin 1/2), 0.91 eV for interstitial N (+), 1.31 eV for Zn on N (+), 2.06 eV for C on O (+, spin 1/2), 2.56 eV for N on C (+), 2.68 eV for O on H (+, spin 1) and 4.49 eV for N on Zn (+). For a lower form of the O vacancy (2+), interstitial N (3+), interstitial Zn (2+), interstitial C (4+), a lower form of O on H (+, spin 1), O on H (3+), N on H (2+), Zn on O (2+), Zn on O (4+), Zn on N (3+), Zn on N (5+), C on O (4+), C on H (3+) and H on N (2+) there is only a rough estimate from PBEsol, by which each would pin the Fermi level later. Interstitial H (+) has 1 O at 1.00 Å, and one O atom has moved 1.1 Å towards it.", "n-type limit: 1.57 eV, counted from the conduction-band bottom into the gap. With the Fermi level there, H on Zn (−) costs nothing. This is in the same growth. The limit depends on how stable solid (NH₄)₂CO₃·H₂O really is, for which only a predicted structure was used.", "In that growth, with the Fermi level at the conduction-band bottom, the formation energies, in the order in which the acceptors would pin it, are −1.57 eV for H on Zn (−), −0.94 eV for N on O (−), −1.73 eV for the Zn vacancy (2−), −1.65 eV for interstitial O (2−), −0.78 eV for the H vacancy (−), −0.60 eV for interstitial H (−), −0.32 eV for C on N (−), 0.37 eV for interstitial N (2−, spin 1/2), 0.33 eV for interstitial N (−), 0.83 eV for C on O (2−), 0.65 eV for the Zn vacancy (−, spin 1/2), 0.65 eV for the N vacancy (−), 0.86 eV for O on H (−), 1.05 eV for interstitial O (−, spin 1/2), 1.67 eV for C on O (−, spin 1/2), 3.44 eV for O on C (2−), 3.40 eV for N on Zn (−) and 5.91 eV for O on C (−, spin 1/2). Where a defect costs more at a greater charge, by these energies it never takes that charge with the Fermi level in the gap. For the N vacancy (3−), the C vacancy (4−), a lower form of interstitial N (−), interstitial N (3−), O on Zn (2−), O on Zn (4−), a lower form of O on C (2−), O on C (4−), O on C (6−), O on H (3−), a lower form of N on Zn (−), N on Zn (3−), N on Zn (5−), N on H (2−), N on H (4−), Zn on O (2−), Zn on O (4−), Zn on N (−), Zn on N (3−), C on O (4−) and H on C (3−) there is only a rough estimate from PBEsol, by which each would pin the Fermi level later. H on Zn (−) has 1 N at 1.07 Å and 1 O at 1.62 Å, where Zn had 3 O at 1.95 to 1.98 Å and 1 N at 1.99 Å (of which 2 O are now 2.52 to 3.01 Å away), and lies 0.8 Å off the site, and 2 H atoms have moved 0.8 to 1.0 Å towards the defect's site.", "HSE06 often falls short in a gap this wide. DD-RSH-CAM, a hybrid whose exact exchange follows the crystal's screening in r²SCAN, puts the band edges 8.9 eV apart, by our DFT code and without spin–orbit coupling. In oxides that is often 0.5 eV or more too wide. With its edges in place of HSE06's, the same defects would give a p-type limit of 4.00 eV and an n-type limit of 2.43 eV. That can't be trusted across so large a difference, but the limits from HSE06 are probably too hopeful.", "The N vacancy (3+), the N vacancy (2+), O on Zn (2+), O on Zn (+), O on C (2+), O on C (+), O on H (2+), N on Zn (3+), N on Zn (2+), N on H (4+), N on H (3+), C on O (6+) and C on O (5+) are left out, since each doesn't hold that charge here, and takes electrons from the valence band or from distant atoms. Whether a defect holds a charge was tested only in PBEsol or r²SCAN, so a state that is left out might be held with the Fermi level between r²SCAN's band edge and HSE06's."]}, "run_times": {"this_property": ["Our DFT code, r²SCAN single point (36 atoms, 45 k-points): 16 s on 4 vCPUs (AMD EPYC).", "Our DFT code, r²SCAN single point (36 atoms, 120 k-points): 16 s on 16 vCPUs (AMD EPYC).", "Our DFT code, r²SCAN single point with band energies (36 atoms, 45 k-points, bands at 54 k-points): 19 s on 16 vCPUs (AMD EPYC).", "Our DFT code, r²SCAN single point with band energies (36 atoms, 45 k-points, bands at 4 k-points): 25 s on 4 vCPUs (AMD EPYC).", "Our DFT code, HSE06 single point (36 atoms, 18 k-points): 58 s on 16 vCPUs (AMD EPYC).", "Our DFT code, r²SCAN single point with band energies (36 atoms, 64 k-points, bands at 4 k-points): 11 s on 16 vCPUs (AMD EPYC).", "Our DFT code, r²SCAN DFPT Γ-point phonons, permittivity and Born charges with their ground state (36 atoms, 45 k-points, further k-points of its own for the field's response): 84 s on 16 vCPUs (AMD EPYC).", "pydefect, finite-size charge corrections, 256 runs: 2 to 5 s each on 4 vCPUs, summing to 10 min.", "Our DFT code, r²SCAN DFPT permittivity and Born charges with their ground state (36 atoms, 45 k-points, further k-points of its own for the field's response): 20 s on 16 vCPUs (AMD EPYC).", "Our DFT code, RPA@r²SCAN dielectric matrix at one q-point with its ground state (36 atoms, 2 k-points, 1,521 empty bands, 150 eV screening cutoff): 33 s on 16 vCPUs (AMD EPYC).", "Our DFT code, DD-RSH-CAM single point (36 atoms, 18 k-points): 60 s on 16 vCPUs (AMD EPYC).", "Its runs, timed or not, include those on the perfect crystal, and any on an element, but not those behind its hull of competing phases."]}}